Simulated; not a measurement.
{"step": "ZrF4* + SiH3* → ZrF3* + SiH3F*", "face": "ZrSi₂(021)", "about": "Part of a network of reactions for the thermal atomic layer deposition of ZrSi2 on itself. The slab was cut from the crystal at rev-vdW-DF2's lattice (a = 3.698, b = 14.789, c = 3.674 Å), and is 8.9 Å thick, with its lowest 56% of atoms held and Si outermost. In rev-vdW-DF2 it had the lowest surface energy, by only 2.8%, of 36 endings of 9 low-index faces that aren't polar, each in its smallest cell, at chemical potentials midway between those of the film's equilibria with its two neighbouring solids. In rev-vdW-DF2's tests of this slab with Cl, CO and an adatom, a finer k-mesh than the energies' moved an energy of adsorption by up to 0.02 eV (1.3%), a wider cell (where the site was the same) by 0.03 eV (2.3%), and more held layers by 0.10 eV (7.1%), where the percentages are of those energies' mean size. By rev-vdW-DF2's static energies this ending would take up more Si even at the film's Si-poor limit, so a lone fragment here binds to a face that would probably be partly covered.", "method": "Plane-wave PAW DFT in our DFT code. rev-vdW-DF2 made the structures and vibrations, from starts that learned potentials proposed, and r²SCAN+rVV10, optB88-vdW and RPBE are single points on those structures. optB88-vdW is close kin to rev-vdW-DF2, so their agreement shows little, and RPBE has no dispersion, so it binds large fragments too weakly. A star marks what is adsorbed. Each fragment is alone in its cell on a clean face, where a film that grows is crowded and rough. Energies are electronic, with no zero-point energy unless they say so. The slab is Zr18Si36, with its lowest 30 atoms held, in a cell of 0.92 nm² by 25 Å, with a dipole correction. Its k-mesh is 2×2 shifted for structures and 3×3 for energies, which are extrapolated from a Gaussian smearing of 0.2 eV. Each energy had a search for lower electronic states. rev-vdW-DF2's also tested for a magnet, and the other methods have spin only where it found one. Wavenumbers are with the slab held still, so by the reduced mass the stretch of a bond to one of its atoms is too low, by up to about half where that atom is much the lighter. Reactants and products are each at their lowest found, and apart, from runs that aren't among those timed here. For a metal complex that any cycle doses, a whole silane, H2, O2, O3 and N2O, that is only among the forms in which it lands from the gas. Atoms count as bonded within 1.22 times the sum of their covalent radii plus 0.1 Å, and hollows of different stacking aren't told apart.", "search": "The learned potential PET-MAD began 18 scans and 40 guesses with the bonds half made, and refined the lowest, which it also tried at 24 other places. Another learned potential climbed from 32 copies of the lowest tops. DFT tried 3 of the lowest paths, and a lower one may exist. Moves between sites and conformers are taken to be faster than the step. One calculator jumped between all these structures, which is the likely cause of any warning on its trajectory's energy.", "known_errors": ["Against 15 barriers of small molecules on Ru, Rh, Ir and NiAl, derived from measurements (three are those of functionals that match molecular beams, one of them RPBE), the mean absolute error was 0.41 eV (46% of the mean size) in rev-vdW-DF2, 0.50 (55%) in r²SCAN+rVV10, 0.35 (39%) in optB88-vdW and 0.16 (18%) in RPBE. On average rev-vdW-DF2 put the 7 from the gas 0.56 eV (77%) too low, the 5 splittings on the surface 0.29 eV (31%) too low and the 3 recombinations 0.28 eV (22%) too high. In rev-vdW-DF2, 29 differences between them of over 0.2 eV (0.87 on average) were 58% off, and 86% had the right sign. So rev-vdW-DF2 missed our pass mark (0.2 eV and 25%, with differences under 50% off and 85% right in sign). RPBE met it. Trends between faces are barely tested. No measured case had a halogen, a precursor or a large ligand, or was on Mo or a silicide.", "In all 26 whole reactions that were checked against tabulated enthalpies (of metal halides, carbonyls and RuO₄), all four methods put the way from the gaseous precursor to the film too far uphill, by a mean 1.6 to 1.9 eV a molecule (47% to 57% of the mean size). Their spread doesn't show this error, and how it's shared among the steps is unknown.", "A random 162 steps were searched again on PET-MAD alone, about three times as hard and from another seed. In rev-vdW-DF2 its top was over 0.1 eV lower (about 14% of a typical barrier) in 24, and that much higher in 11. Only 10 of the lower ones were converged saddles that lead to the products, and those were at most 0.5 eV lower.", "As a test of the program alone, VASP made r²SCAN+rVV10 single points on the same structures for 1099 steps of smaller fragments without spin. Its barriers differed from our DFT code's by a mean 0.004 eV (0.6% of their mean size), and by at most 0.03."], "outcome": "The top is a saddle that was converged on DFT's forces, with a negative curvature along its mode. DFT relaxations from its two sides gave the structures before and after it. Those could stop at 0.05 eV/Å, so either may be a shelf and no true minimum. It's the highest point of a path of several stages, not all of which DFT followed.", "top_above_the_reactants_eV": {"rev-vdW-DF2": 1.36, "r²SCAN+rVV10": 1.38, "optB88-vdW": 1.4, "RPBE": 1.28, "range": "0.12 eV, 9% of their mean size (0.04 eV without RPBE)"}, "reaction_energy_eV": {"rev-vdW-DF2": 0.85, "r²SCAN+rVV10": 0.97, "optB88-vdW": 0.86, "RPBE": 0.53, "range": "0.44 eV, 55% of their mean size (0.12 eV without RPBE)", "signs": "agree"}, "rates": {"about": "By transition-state theory, at kT/h over the highest in free energy of the top and the two sides, with no tunnelling, diffusion or count of equivalent paths. Where two fragments meet, a constant is per site, and is to be multiplied by both coverages. The adsorbate's atoms vibrate harmonically on a rigid slab, with imaginary modes and those under 50 cm⁻¹ raised to that, which understates the entropy of what is loosely bound.", "°C": [200, 300, 400], "forward": {"rev-vdW-DF2_zero_point_change_to_the_top_eV": -0.03, "rev-vdW-DF2_prefactor_over_the_top_at_300_°C_per_s": "1.5e+13", "log10_rate_constant_per_s": {"rev-vdW-DF2": [-1.1, 1.4, 3.2], "r²SCAN+rVV10": [-1.3, 1.3, 3.1], "optB88-vdW": [-1.5, 1.1, 2.9], "RPBE": [-0.2, 2.1, 3.8], "range": [1.3, 1.0, 0.9], "range_without_RPBE": [0.4, 0.3, 0.3]}}, "backward": {"rev-vdW-DF2_zero_point_change_to_the_top_eV": -0.05, "rev-vdW-DF2_prefactor_over_the_top_at_300_°C_per_s": "8.3e+11", "log10_rate_constant_per_s": {"rev-vdW-DF2": [7.0, 7.9, 8.5], "r²SCAN+rVV10": [8.1, 8.8, 9.3], "optB88-vdW": [6.7, 7.6, 8.3], "RPBE": [4.5, 5.8, 6.7], "range": [3.6, 3.0, 2.6], "range_without_RPBE": [1.4, 1.2, 1.0]}}}, "in_rev-vdW-DF2": {"apart": {"ZrF4*": "Zr to 3 Si and 3 Zr; F to 1 Zr (×3)", "SiH3*": "Si to 1 Si and 1 Zr; H to 1 Zr", "ZrF3*": "Zr to 3 Si and 3 Zr; F to 1 Zr (×2)", "SiH3F*": "Si to 1 Zr; H to 1 Zr"}, "along_the_path": {"before": {"eV_against_the_top_on_the_structures_mesh": -0.68, "parting_Zr1–F4_Å": 1.9, "forming_F4–Si6_Å": 3.74, "bonded": "Zr to 2 Si and 1 Zr; F to 1 Zr (×2); Si to 1 Si and 1 Zr; H to 1 Zr"}, "top": {"eV_against_the_top_on_the_structures_mesh": 0.0, "parting_Zr1–F4_Å": 2.12, "forming_F4–Si6_Å": 1.97, "bonded": "Zr to 2 Si and 2 Zr; F to 1 Zr (×2); Si to 1 Si and 1 Zr; H to 1 Zr"}, "after": {"eV_against_the_top_on_the_structures_mesh": -0.08, "parting_Zr1–F4_Å": 2.46, "forming_F4–Si6_Å": 1.7, "bonded": "Zr to 3 Si and 3 Zr; F to 1 Zr (×2); Si to 2 Si and 1 Zr; H to 1 Zr"}}, "at_the_top": {"bonds_to_the_slab_Å": {"Zr1–Si(s)": [2.79, 2.89], "Zr1–Zr(s)": [3.53, 3.68], "F2–Zr(s)": [2.33], "F3–Zr(s)": [2.39], "Si6–Si(s)": [2.48], "Si6–Zr(s)": [3.03], "H7–Zr(s)": [2.06]}, "own_bonds_Å": {"Zr1–F2": 2.06, "Zr1–F3": 2.03, "Zr1–F4": 2.12, "Zr1–F5": 1.91, "F4–Si6": 1.97, "Si6–H7": 1.62, "Si6–H8": 1.49, "Si6–H9": 1.5}, "bader_charge_e": -0.19, "bader_charges_e": {"Zr1": 2.44, "F2": -0.77, "F3": -0.76, "F4": -0.8, "F5": -0.66, "Si6": 2.21, "H7": -0.61, "H8": -0.62, "H9": -0.62}, "work_function_eV": {"clean": 4.95, "with_it": 5.26}, "d_band_centre_of_the_bonded_atoms_when_clean_eV": 1.29, "largest_move_of_a_slab_atom_Å": 0.44, "wavenumbers_cm-1": "141i 49 64 93 105 117 120 163 172 177 193 203 249 266 349 402 425 463 609 621 674 814 869 1150 1459 2067 2165", "structure_Å": "Zr1 0.00 0.00 1.47; F2 -1.01 1.78 1.26; F3 1.48 -1.36 1.19; F4 1.64 1.09 2.25; F5 -0.80 -0.50 3.13; Si6 2.53 2.60 1.35; H7 3.54 1.44 0.84; H8 3.29 3.05 2.55; H9 1.14 3.14 1.25; Zr(s) 1.74 -1.58 -1.17; Zr(s) -1.16 2.54 -0.93; Si(s) -1.04 -1.96 -0.39; Si(s) 1.14 1.10 -0.83; Zr(s) 3.77 1.54 -1.21; Si(s) 3.17 4.22 -0.43"}}, "notes": ["SiH3F* is taken as it lands from the gas, with no full bond from its Si to the slab. A form with one may be much lower, and may be the one in which it lands on another face."], "run_times": ["a search for a fragment's poses with the learned potential PET-MAD (59 atoms): 608 s on 16 vCPUs (Intel Xeon).", "a search for a step's saddles with the learned potential PET-MAD (63 atoms): 1,589 s on 16 vCPUs (AMD EPYC).", "rev-vdW-DF2 search for a saddle and its ends in our DFT code, with the learned potential PET-MAD choosing the steps, 2 runs (63 atoms): 503 to 750 s each on 16 vCPUs (Intel Xeon).", "rev-vdW-DF2 relaxation of a slab in our DFT code (54 atoms): 18 s on 16 vCPUs (AMD EPYC).", "rev-vdW-DF2 single point on a slab in our DFT code, with a search for lower electronic states, 3 runs (54 to 63 atoms): 11 to 124 s each on 16 vCPUs (AMD EPYC).", "r²SCAN+rVV10 single point on a slab in our DFT code, with a search for lower electronic states, 2 runs (54 to 63 atoms): 64 to 105 s each on 16 vCPUs (AMD EPYC, Intel Xeon).", "optB88-vdW single point on a slab in our DFT code, with a search for lower electronic states, 2 runs (54 to 63 atoms): 38 to 50 s each on 16 vCPUs (Intel Xeon).", "RPBE single point on a slab in our DFT code, with a search for lower electronic states, 2 runs (54 to 63 atoms): 16 to 27 s each on 16 vCPUs (AMD EPYC, Intel Xeon).", "searches for saddles and their ends with a learned potential, and not DFT (63 atoms): 35 s on one shared H100.", "rev-vdW-DF2 force constants of an adsorbate by finite differences in our DFT code, 2 runs (63 atoms): 250 to 516 s each on 16 vCPUs (Intel Xeon)."]}